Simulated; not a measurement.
{"formula": "CuZn(OH)3Cl", "space_group": "P2_1/m", "property": "electronic permittivity and Born charges", "method": {"name": "HSE06 perturbation theory, with the ions held, on the structure from r²SCAN+rVV10, in its magnetic order", "program": "dft", "known_error": "In our tests of HSE06 on 15 magnetic insulators, beside four in which it gave no value or didn't finish, the electronic permittivity was typically 6% from the measured one, and no crystal's mean error was much over 10%, except in two compounds of Eu, whose values were 20 and 51% too high, but no tested crystal was molecular or hydrogen-bonded or was made of layers or chains."}, "notes": ["The indices and the reflectance, at normal incidence, hold well below the gap and above the vibrations, and the polarisability is by Clausius and Mossotti's relation. A single permittivity is a mean over directions, and the single index and the reflectance follow from the mean electronic permittivity. The principal indices are listed lowest first, and the birefringence is their spread.", "Tensors have x along a and y in the plane of a and b, and a Born tensor is that of the atom at its site's listed position, with a row for each direction of the field. An element's sites are numbered in the structure's order.", "The structure's stability wasn't tested in HSE06.", "The remaining notes are on the crystal's structure and ground state.", "Without a U, the gap in r²SCAN+rVV10 of a compound with moments on an open d shell can be several times too narrow.", "r²SCAN+rVV10 can choose the wrong magnetic order, or give one to a crystal that really has none."], "values": {"electronic_permittivity": 3.02, "refractive_index": 1.74, "principal_refractive_indices": [1.716, 1.738, 1.759], "birefringence": 0.042, "reflectance_below_the_gap": 0.073, "electronic_polarisability_Å3_per_formula_unit": 9.4, "electronic_permittivity_tensor": [[3.04, 0, 0.07], [0, 3.02, 0], [0.07, 0, 3.0]], "born_charges_e": [{"site": "Cu", "mean": 1.89, "tensor": [[1.99, -0.04, 0.13], [0.07, 2.02, -0.26], [0.03, -0.04, 1.65]]}, {"site": "Zn", "mean": 2.3, "tensor": [[2.64, 0, -0.01], [0, 2.43, 0], [0.17, 0, 1.85]]}, {"site": "O1", "mean": -1.37, "tensor": [[-1.25, 0, -0.04], [0, -1.65, 0], [-0.07, 0, -1.2]]}, {"site": "O2", "mean": -1.47, "tensor": [[-1.6, 0.03, -0.01], [0, -1.45, -0.09], [-0.02, -0.01, -1.36]]}, {"site": "H1", "mean": 0.45, "tensor": [[0.39, 0, 0.18], [0, 0.31, 0], [0.22, 0, 0.64]]}, {"site": "H2", "mean": 0.47, "tensor": [[0.28, -0.06, -0.07], [-0.07, 0.41, 0.23], [-0.12, 0.26, 0.73]]}, {"site": "Cl", "mean": -1.28, "tensor": [[-1.12, 0, -0.1], [0, -1.03, 0], [-0.07, 0, -1.68]]}]}, "structure": {"cell": {"a": 5.465, "b": 6.329, "c": 5.662, "beta": 91.62}, "sites": [["Cu", "2a", 0, 0, 0], ["Zn", "2e", 0.4902, 0.25, 0.0259], ["O", "2e", 0.1372, 0.25, 0.8464], ["O", "4f", 0.3213, 0.5169, 0.1554], ["H", "2e", 0.0978, 0.25, 0.6783], ["H", "4f", 0.3095, 0.5477, 0.3228], ["Cl", "2e", 0.7996, 0.25, 0.3582]], "relaxed_in": "r²SCAN+rVV10", "starting_structure": "a calculated one from the Materials Project"}, "ground_state": {"method": "r²SCAN+rVV10", "program": "dft", "energy_above_hull_meV_per_atom": 1, "magnetic_order": "antiferromagnetic"}, "notes_on_the_results": {"notes": ["Light that passes straight through the layers has indices of 1.738 and 1.742, which differ by 0.004."]}, "run_times": {"this_property": ["HSE06 single point (36 atoms, 18 k-points, spin-polarised): 56 s on 16 vCPUs (AMD EPYC).", "HSE06 DFPT permittivity and Born charges with their ground state (36 atoms, 18 k-points, further k-points of its own for the field's response, spin-polarised): 4.7 min on 32 vCPUs (AMD EPYC).", "Together these used 2.7 vCPU-hours."]}}